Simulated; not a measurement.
{"formula": "K3Sb7O9S3", "space_group": "P6_3", "property": "spin–orbit splittings at the band edges", "method": {"name": "r²SCAN with spin–orbit coupling", "program": "dft", "known_error": "In our tests on 11 semiconductors with no atom heavier than tellurium, r²SCAN's split-off energies were typically 5% under the measured ones (in Carrier and Wei, arXiv:cond-mat/0403409), while its gaps are usually too narrow, and its spin splittings have had only one test against measurement (Sakano et al., arXiv:1205.3005)."}, "notes": ["The bands, and so the gap, were made self-consistent with spin–orbit coupling, with no atom moved.", "Coordinates of k are in the reciprocal axes of the conventional cell.", "The remaining notes are on the crystal's structure and ground state.", "The gap in r²SCAN is typically 20 to 30% too narrow, by our tests."], "values": {"r²SCAN_gap_without_the_coupling_eV": 2.11, "r²SCAN_gap_with_the_coupling_eV": 2.06, "valence_top_at": "near k = (0, 0, 0.37)", "conduction_bottom_at": "near k = (0, 0, 0.15)", "valence_spin_splitting_meV": 5, "conduction_spin_splitting_meV": 50}, "measured": ["Measured: optical gap 2.25 eV (cetineite, single crystal, 298 K, photoconductivity onset)."], "structure": {"cell": {"a": 14.455, "c": 5.636}, "sites": [["K", "6c", 0.1046, 0.2934, 0], ["Sb", "2b", "1/3", "2/3", 0.8864], ["Sb", "6c", 0.0184, 0.4012, 0.5047], ["Sb", "6c", 0.1625, 0.7182, 0.4957], ["O", "6c", 0.0604, 0.7048, 0.7516], ["O", "6c", 0.0622, 0.7113, 0.2496], ["O", "6c", 0.1249, 0.35, 0.512], ["S", "6c", 0.1659, 0.5343, 0.0634]], "relaxed_in": "r²SCAN", "starting_structure": "a calculated one from the Materials Project"}, "ground_state": {"method": "r²SCAN", "program": "dft", "energy_above_hull_meV_per_atom": 3, "magnetic_order": "none"}, "notes_on_the_results": {"notes": ["Without the coupling, neither edge is a threefold level that lies clear of the other bands, so no split-off energy is given.", "Spins at the valence edge: the band's two branches lie 5.2 meV apart. The edge lies 0.139 Å⁻¹ from A, where time reversal makes them meet, and 28 meV higher than the band there. That is more than the splitting, so the edge has been moved by something else, and no linear coefficient describes it.", "Spins at the conduction edge: the band's two branches lie 50 meV apart. The edge lies 0.163 Å⁻¹ from Γ, where time reversal makes them meet, and 158 meV lower than the band there. That is more than the splitting, so the edge has been moved by something else, and no linear coefficient describes it. Close to Γ the band's branches part by 2αk, with α of 1.73 eV Å along [0 0 1] and next to nothing across it, which doesn't count as the edge's."]}, "run_times": {"this_property": ["r²SCAN+SOC single point with band energies (44 atoms, 16 k-points, with a search for the band edges over many further k-points): 5.1 min on 16 vCPUs (AMD EPYC)."]}}